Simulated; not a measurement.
{"formula": "C6H24Cl6N3Sb", "space_group": "P-1", "property": "relaxed structure and formation energy", "method": {"name": "r²SCAN+rVV10", "program": "dft", "known_error": "On molecular and organic crystals with hydrogen in our tests, none with a Hubbard U, it put 14 formation energies 0.1 eV per atom below their measured enthalpies, and made volumes 5% too small, on average. Its competing phases and elements may have used any of our builds. Put on one zero, their energies agreed within 0.13 meV per atom in nine of ten, but about one magnetic run in fifty ended in another state."}, "notes": ["A learned potential took the relaxation's first steps, and DFT finished it. No distortion of lower symmetry was looked for, except any that an order of spins or orbitals brings, so the crystal may be unstable against one.", "The values with spin–orbit coupling rest on a further run, with no atom moved. All the others leave it out.", "The hull is built from a list of measured and predicted phases of these elements, in the same method. Most of those were relaxed by a learned potential and then loosely by DFT, which in a few left the potential's cell as it was.", "The formation energy leaves out zero-point energy, which matters with so much hydrogen, and in our tests those of compounds rich in N–H bonds lay 0.06 to 0.19 eV per atom below their measured enthalpies.", "The cohesive energy is relative to free atoms, and not to free molecules.", "The groups are judged by their atoms' distances, and leave out bonds to metals.", "A label such as N1 counts that element's sites, in the structure's order.", "Our list of phases has no other structure of this formula, so none was compared.", "In a crystal of molecules, the gap in r²SCAN+rVV10 was typically 35 to 45% narrower than by G₀W₀ in our tests."], "structure": {"cell": {"a": 9.456, "b": 9.834, "c": 10.833, "alpha": 66.04, "beta": 77.92, "gamma": 77.37}, "sites": [["N", "2i", 0.0494, 0.4227, 0.3526], ["N", "2i", 0.3184, 0.0375, 0.6982], ["N", "2i", 0.4469, 0.5807, 0.6485], ["H", "2i", -0.0034, 0.6618, 0.6502], ["H", "2i", 0.0435, 0.4798, 0.8954], ["H", "2i", 0.0376, 0.509, 0.6157], ["H", "2i", 0.0713, 0.6596, 0.0176], ["H", "2i", 0.0623, 0.3241, 0.847], ["H", "2i", 0.1197, 0.3768, 0.425], ["H", "2i", 0.1828, 0.5842, 0.232], ["H", "2i", 0.1718, 0.0414, 0.8702], ["H", "2i", 0.2046, 0.4269, 0.1841], ["H", "2i", 0.2549, 0.9774, 0.679], ["H", "2i", 0.3082, 0.7756, 0.9212], ["H", "2i", 0.276, 0.5453, 0.8929], ["H", "2i", 0.2945, 0.1495, 0.637], ["H", "2i", 0.326, 0.8501, 0.0405], ["H", "2i", 0.3136, 0.3711, 0.8721], ["H", "2i", 0.3395, 0.1035, 0.8528], ["H", "2i", 0.3713, 0.6755, 0.6419], ["H", "2i", 0.3957, 0.5135, 0.6239], ["H", "2i", 0.3948, 0.3928, 0.9937], ["H", "2i", 0.4256, 0.5928, 0.2159], ["H", "2i", 0.4262, 1.0007, 0.6699], ["H", "2i", 0.4721, 0.8434, 0.9093], ["H", "2i", 0.4598, 0.4183, 0.1946], ["H", "2i", 0.4632, 0.39, 0.4243], ["Sb", "2i", 0.1725, 0.9854, 0.3533], ["C", "2i", 0.0161, 0.5958, 0.1173], ["C", "2i", 0.1254, 0.509, 0.2162], ["C", "2i", 0.2899, 0.0179, 0.8447], ["C", "2i", 0.3533, 0.8617, 0.9341], ["C", "2i", 0.361, 0.4504, 0.8924], ["C", "2i", 0.491, 0.5021, 0.7875], ["Cl", "2i", 0.0289, 0.8102, 0.3318], ["Cl", "2i", 0.1431, 0.8029, 0.6681], ["Cl", "2i", 0.2007, 0.1277, 0.1107], ["Cl", "2i", 0.2612, 0.4036, 0.5648], ["Cl", "2i", 0.3613, 0.1535, 0.3692], ["Cl", "2i", 0.3913, 0.8066, 0.3364]], "relaxed_in": "r²SCAN+rVV10", "before_relaxation": {"source": "a calculated one from the Materials Project", "space_group": "P-1", "cell": {"a": 9.527, "b": 10.046, "c": 11.067, "alpha": 66.14, "beta": 77.77, "gamma": 77.05}, "sites": [["N", "2i", 0.0428, 0.4173, 0.3609], ["N", "2i", 0.3188, 0.0374, 0.6945], ["N", "2i", 0.4421, 0.5805, 0.6446], ["H", "2i", 0.0001, 0.6671, 0.6418], ["H", "2i", 0.0423, 0.4963, 0.8844], ["H", "2i", 0.0456, 0.5163, 0.6087], ["H", "2i", 0.0661, 0.6449, 0.0317], ["H", "2i", 0.0721, 0.3412, 0.8382], ["H", "2i", 0.1123, 0.3743, 0.4319], ["H", "2i", 0.1701, 0.5798, 0.2427], ["H", "2i", 0.1749, 0.0579, 0.859], ["H", "2i", 0.2015, 0.423, 0.1979], ["H", "2i", 0.2529, 0.9821, 0.6748], ["H", "2i", 0.2733, 0.7877, 0.9128], ["H", "2i", 0.2787, 0.5468, 0.8872], ["H", "2i", 0.2992, 0.1474, 0.6344], ["H", "2i", 0.3078, 0.8502, 0.031], ["H", "2i", 0.3201, 0.3731, 0.8715], ["H", "2i", 0.3527, 0.0913, 0.8484], ["H", "2i", 0.3644, 0.6721, 0.6388], ["H", "2i", 0.3933, 0.5116, 0.623], ["H", "2i", 0.4029, 0.4037, 0.9839], ["H", "2i", 0.4242, 0.5841, 0.2252], ["H", "2i", 0.4253, 0.9965, 0.6682], ["H", "2i", 0.4497, 0.8246, 0.9058], ["H", "2i", 0.4616, 0.4113, 0.2072], ["H", "2i", 0.4703, 0.3893, 0.4285], ["Sb", "2i", 0.1742, 0.9864, 0.3481], ["C", "2i", 0.0109, 0.5817, 0.1286], ["C", "2i", 0.1184, 0.5024, 0.2274], ["C", "2i", 0.2903, 0.0189, 0.8381], ["C", "2i", 0.3332, 0.8601, 0.9271], ["C", "2i", 0.3654, 0.4552, 0.8862], ["C", "2i", 0.4908, 0.5075, 0.7791], ["Cl", "2i", 0.0305, 0.815, 0.3281], ["Cl", "2i", 0.1441, 0.8076, 0.6576], ["Cl", "2i", 0.2022, 0.1254, 0.11], ["Cl", "2i", 0.2635, 0.3997, 0.5621], ["Cl", "2i", 0.3603, 0.1494, 0.3671], ["Cl", "2i", 0.3908, 0.809, 0.3332]]}}, "values": {"formation_energy_eV_per_atom": -0.486, "energy_above_hull_meV_per_atom": 38, "cohesive_energy_eV_per_atom": 3.67, "band_gap_eV": 3.95, "gap_is_direct": true, "least_direct_gap_eV": 3.95, "density_g_per_cm3": 1.76, "volume_Å3_per_atom": 11.13, "magnetic_order": "none", "formation_energy_with_spin_orbit_eV_per_atom": -0.485, "band_gap_with_spin_orbit_eV": 3.86, "least_direct_gap_with_spin_orbit_eV": 3.86, "covalent_groups_of_non_metals_per_formula_unit": {"C2H8N": 3}, "dimensions_of_bonding": 0, "is_polar": false, "nearest_neighbours_Å": {"N–H": 1.03, "H–C": 1.09, "H–Cl": 2.17, "Sb–Cl": 2.41}, "neighbours": {"N1, N2 and N3": "3 H at 1.03 to 1.04 Å and 1 C at 1.49 Å", "H1, H3, H18 and H24": "1 N at 1.03 to 1.04 Å, facing 1 Cl at 2.17 to 2.25 Å (N–H···Cl 162 to 171°)", "H2, H4, H5, H7, H8, H9, H11, H12, H14, H15, H16, H19, H20, H22 and H23": "1 C at 1.09 Å", "H6, H10, H13, H17 and H21": "1 N at 1.03 Å, facing 1 Cl at 2.26 to 2.34 Å (N–H···Cl 151 to 168°)", "Sb": "6 Cl (4 at 2.41 to 2.76 and 2 at 3.13 to 3.24 Å)", "C1, C4 and C5": "3 H at 1.09 Å and 1 C at 1.51 Å", "C2, C3 and C6": "2 H at 1.09 Å (109 to 110° apart), 1 N at 1.49 Å and 1 C at 1.51 Å (N–C–C 110 to 111°)", "Cl1, Cl3 and Cl6": "1 Sb at 2.41 to 2.52 Å", "Cl2": "3 H (1 at 2.25, 1 at 2.26 and 1 at 2.27 Å) (bonded to other atoms) and 2 Sb at 3.13 and 3.24 Å (Sb–Cl–Sb 80°)", "Cl4": "4 H at 2.17 to 2.26 Å", "Cl5": "1 H at 2.31 Å (bonded to another atom) and 1 Sb at 2.76 Å"}, "lowest_mixture_of_other_formulas": [{"formula": "NH4Cl", "space_group": "P-43m", "share_of_atoms": 0.45, "formation_energy_eV_per_atom": -0.706, "structure_is_from": "the Materials Project"}, {"formula": "CH4", "space_group": "I-43m", "share_of_atoms": 0.375, "formation_energy_eV_per_atom": -0.258, "structure_is_from": "the Materials Project"}, {"formula": "SbCl3", "space_group": "Pnma", "share_of_atoms": 0.1, "formation_energy_eV_per_atom": -1.099, "structure_is_from": "the Materials Project"}, {"formula": "C", "share_of_atoms": 0.075}], "energy_above_that_mixture_meV_per_atom": 38}, "notes_on_the_results": {"notes": ["Through its 6 Cl, Sb shares an edge with 1 Sb. That count leaves out N and C.", "The strongest bonds, judged by their lengths, form separate Sb₂Cl₁₀ and C₂H₈N groups and single Cl atoms, and the shortest contact between those is H–Cl at 2.17 Å. Between atoms other than H it is N–Cl at 3.20 Å.", "The formation energy is relative to N₂ molecules, H₂ molecules, rhombohedral Sb, graphite and Cl₂ molecules.", "The relaxed crystal is itself among the listed phases, one from the Materials Project, and the Materials Project or the COD lists a sample in its space group.", "No moments survive from a start with parallel spins.", "The band gap is direct, at the zone-boundary point k = (0.5, 0, 0.5). The conduction bands are as low at the zone-boundary point k = (0.5, 0, 0), to within 0.01 eV. Here k is in the reciprocal axes of the conventional cell."]}, "run_times": {"relaxation_and_ground_state": ["The learned potential PET-MAD, first guess at the structure, which DFT may not use (80 atoms): 38 s on 4 vCPUs (AMD EPYC).", "r²SCAN+rVV10 single point, 2 runs (80 atoms): 12 s (8 k-points) and 14 s (12 k-points, spin-polarised) on 16 vCPUs.", "r²SCAN+rVV10 relaxation, 2 runs (80 atoms): 50 s (48 k-points, 2 steps) and 66 s (12 k-points, 11 steps) on 16 vCPUs (Intel Xeon).", "r²SCAN+rVV10 single point with band energies, 2 runs (80 atoms, 12 k-points): 33 s (bands at 59 k-points) and 85 s (bands at 68 k-points) on 16 vCPUs.", "r²SCAN+rVV10+SOC single point with band energies (80 atoms, 8 k-points, bands at 14 k-points): 48 s on 16 vCPUs (Intel Xeon).", "Together these used 85 vCPU-minutes."]}}